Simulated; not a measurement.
{"formula": "Hf5ZrCo6", "space_group": "Immm", "property": "relaxed structure and formation energy", "method": {"name": "r²SCAN", "program": "dft", "known_error": "On magnetic metals in our tests, it missed measured formation enthalpies by 0.08 eV per atom and volumes by 2% on average. Its competing phases and elements may have used any of our builds. Put on one zero, their energies agreed within 0.13 meV per atom in nine of ten, but about one magnetic run in fifty ended in another state."}, "notes": ["A learned potential took the relaxation's first steps, and DFT finished it. No distortion of lower symmetry was looked for, except any that an order of spins or orbitals brings, so the crystal may be unstable against one.", "The values with spin–orbit coupling rest on a further run, with no atom moved and the spins started along c. All the others leave it out.", "The hull is built from a list of measured and predicted phases of these elements, in the same method. Most of those were relaxed by a learned potential and then loosely by DFT, which in a few left the potential's cell as it was.", "In our tests the cohesive energies of 22 transition metals missed by 0.4 eV per atom on average, and a compound carries its elements' errors in proportion.", "The states at the Fermi level are averaged over about 0.1 eV.", "A label such as Hf1 counts that element's sites, in the structure's order.", "The formation energy is relative to hcp Hf, ω-Zr (lower in r²SCAN than its usual form) and ferromagnetic fcc Co (lower in r²SCAN than its usual form).", "Our list of phases has no other structure of this formula, so none was compared.", "r²SCAN puts the magnetic metals Cr, Fe and Co too low in energy beside many of their compounds, so one that has been made can seem unstable, most of all where that element is among its competing phases. In our tests, the formation energies of CoSb, Co₂P, Zr₂Co, HfCo₂, FeGe, FeSi and Cr₃Si lay about 0.1 to 0.2 eV per atom above measured ones, but those of Pt's alloys with Cr or Fe (CrPt₃, FePt, FePt₃ and Fe₃Pt) lay about as far below.", "r²SCAN can give a metal moments that are too large, or that the real one lacks, and can choose the wrong order."], "values": {"formation_energy_eV_per_atom": -0.395, "energy_above_hull_meV_per_atom": 2, "cohesive_energy_eV_per_atom": 5.88, "band_gap_eV": 0.0, "states_at_fermi_level_per_eV_per_atom": 0.41, "unenhanced_sommerfeld_coefficient_mJ_per_K2_per_mol_of_atoms": 0.97, "density_g_per_cm3": 11.54, "volume_Å3_per_atom": 16.03, "magnetic_order": "ferromagnetic", "kind_of_order_is_decided_in_this_method": true, "net_moment_μB_per_formula_unit": 5.85, "formation_energy_with_spin_orbit_eV_per_atom": -0.403, "band_gap_with_spin_orbit_eV": 0.0, "states_at_fermi_level_with_spin_orbit_per_eV_per_atom": 0.39, "dimensions_of_bonding": 3, "is_polar": false, "nearest_neighbours_Å": {"Hf–Co": 2.73, "Zr–Co": 2.76}, "neighbours": {"Hf1": "8 Co (4 at 2.74 and 4 at 2.76 Å), 4 Hf at 3.17 Å and 2 Zr at 3.18 Å", "Hf2": "8 Co (2 at 2.73, 4 at 2.75 and 2 at 2.77 Å), 4 Hf (2 at 3.17 and 2 at 3.18 Å) and 2 Zr at 3.18 Å", "Hf3": "8 Co (2 at 2.74 and 6 at 2.75 Å) and 6 Hf (4 at 3.17 and 2 at 3.18 Å)", "Zr": "8 Co at 2.76 Å and 6 Hf at 3.18 Å", "Co1": "6 Hf (4 at 2.74 and 2 at 2.77 Å), 2 Zr at 2.76 Å and 6 Co (1 at 3.15, 4 at 3.18 and 1 at 3.20 Å)", "Co2": "7 Hf (1 at 2.73, 5 at 2.75 and 1 at 2.76 Å), 1 Zr at 2.76 Å and 6 Co (3 at 3.16, 2 at 3.18 and 1 at 3.19 Å)"}, "lowest_mixture_of_other_formulas": [{"formula": "HfCo", "space_group": "Pm-3m", "share_of_atoms": 0.833, "formation_energy_eV_per_atom": -0.412, "structure_is_from": "the Materials Project"}, {"formula": "ZrCo", "space_group": "Pm-3m", "share_of_atoms": 0.167, "formation_energy_eV_per_atom": -0.318, "structure_is_from": "the Materials Project"}], "energy_above_that_mixture_meV_per_atom": 2}, "structure": {"cell": {"a": 4.492, "b": 6.354, "c": 13.479}, "sites": [["Hf", "2a", 0, 0, 0], ["Hf", "4i", 0, 0, 0.3326], ["Hf", "4j", 0.5, 0, 0.1665], ["Zr", "2d", 0.5, 0, 0.5], ["Co", "4h", 0, 0.2522, 0.5], ["Co", "8l", 0, 0.249, 0.1675]], "relaxed_in": "r²SCAN", "before_relaxation": {"source": "a calculated one from the Alexandria database", "space_group": "Immm", "cell": {"a": 4.443, "b": 6.401, "c": 13.341}, "sites": [["Hf", "2a", 0, 0, 0], ["Hf", "4i", 0, 0, 0.333], ["Hf", "4j", 0.5, 0, 0.1669], ["Zr", "2d", 0.5, 0, 0.5], ["Co", "4h", 0, 0.2548, 0.5], ["Co", "8l", 0, 0.2476, 0.1683]]}}, "run_times": {"relaxation_and_ground_state": ["The learned potential PET-OMat, first guess at the structure, which DFT may not use (12 atoms): 7 s on 4 vCPUs (Intel Xeon).", "r²SCAN single point, 2 runs (12 atoms): 31 s (48 k-points, spin-polarised) and 35 s (240 k-points, light settings) on 4 vCPUs (Intel Xeon).", "r²SCAN single point, 23 runs (spin-polarised): from 14 s (12 atoms, 240 k-points, light settings) to 3.1 min (48 atoms, 126 k-points) on 16 vCPUs (Intel Xeon), summing to 22 min.", "r²SCAN relaxation, 4 runs (spin-polarised): from 40 s (12 atoms, 192 k-points, 5 steps) to 4.4 min (48 atoms, 48 k-points, 5 steps) on 16 vCPUs (Intel Xeon), summing to 11 min.", "r²SCAN single point with band energies (12 atoms, 480 k-points, bands at 220 k-points, spin-polarised): 1.7 min on 16 vCPUs (Intel Xeon).", "r²SCAN single point with density of states (12 atoms, 135 k-points, 1,080-point k-mesh for the density of states, spin-polarised): 39 s on 16 vCPUs (Intel Xeon).", "r²SCAN+SOC single point with density of states (12 atoms, 135 k-points, 1,080-point k-mesh for the density of states): 1.7 min on 16 vCPUs (Intel Xeon).", "Together these used 9.9 vCPU-hours."]}}